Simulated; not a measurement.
{"formula": "In(OH)3", "space_group": "R-3", "property": "relaxed structure and ground state", "method": {"name": "SCAN", "program": "VASP 6.6.1", "in_general": "The crystal is relaxed with density functional theory in VASP, a plane-wave PAW code, using SCAN, a meta-GGA functional, with spin. DFT starts from a learned potential's guess (PET-MAD or PET-OMat) where that lies near the starting structure, and from the starting structure too where the guess goes far. A few collinear magnetic orders are tried wherever a moment survives, and the relaxation keeps the starting symmetry unless such an order lowers it. All this is at 0 K, for perfectly ordered crystals, without zero-point energy, spin–orbit coupling, a Hubbard U or long-range dispersion forces. VASP gives the energies, forces and stresses, and our own optimiser moves the atoms and the cell, with the stress corrected for the finite cutoff.", "caveats": ["The real crystal is cubic, with each H in one of two places at random. This is an ordered model of it."]}, "values": {"volume_Å3_per_atom": 8.96, "density_g_per_cm3": 4.39, "formation_energy_eV_per_atom": -1.382, "band_gap_eV": 3.51, "least_direct_gap_eV": 3.62, "magnetic_order": "none"}, "structure": {"cell": {"a": 11.28, "c": 6.833}, "sites": [["In", "3a", 0, 0, 0], ["In", "9e", 0.5, 0, 0], ["O", "18f", 0.0063, 0.1631, 0.1755], ["O", "18f", 0.0535, 0.2733, 0.605], ["H", "18f", 0.0241, 0.599, 0.6488], ["H", "18f", 0.0747, 0.881, 0.7376]], "relaxed_in": "SCAN", "starting_structure": "a calculated one from the Materials Project", "before_relaxation": {"space_group": "R-3", "cell": {"a": 11.299, "c": 6.842}, "sites": [["In", "3a", 0, 0, 0], ["In", "9e", 0.5, 0, 0], ["O", "18f", 0.0059, 0.1628, 0.1761], ["O", "18f", 0.0541, 0.2744, 0.6059], ["H", "18f", 0.0256, 0.6002, 0.6485], ["H", "18f", 0.0758, 0.8808, 0.7379]]}}, "notes_on_the_results": {"notes": ["Relaxed In(OH)₃: space group R-3, 28 atoms in the primitive cell, 8.96 Å³ per atom, 4.39 g/cm³", "Neighbours: In1 has 6 O at 2.17 Å [InO₆ octahedron]. In2 has 6 O (4 at 2.16 and 2 at 2.19 Å) [InO₆ octahedron, angles 86 to 94°]. O1 has 1 H at 0.99 Å and 2 In at 2.16 and 2.17 Å (In–O–In 134°). O2 has 1 H at 0.99 Å and 2 In at 2.16 and 2.19 Å (In–O–In 132°). H1 has 1 O at 0.99 Å, and faces 1 O at 1.84 Å (O–H···O 176°). H2 has 1 O at 0.99 Å, and faces 1 O at 1.68 Å (O–H···O 173°). The shortest In–In distance is 3.97 Å.", "Formation energy: −1.382 eV per atom, from tetragonal In (space group I4/mmm), O₂ molecules and H₂ molecules.", "Magnetism: no moments survive from a start with parallel spins.", "Band gap (SCAN): 3.51 eV, indirect, from the zone-boundary point k = (0, 1, 0.5) to Γ. The least direct gap is 3.62 eV, at Γ. Here k is in the reciprocal axes of the conventional cell."]}, "run_times": {"this_calculation": ["The learned potential PET-MAD, first guess at the structure, which DFT may not use (28 atoms): 15 s on 4 vCPUs (AMD EPYC).", "VASP, SCAN single point (28 atoms, 3×3×3 k-mesh, spin-polarised, light settings): 7.7 min on 4 vCPUs (AMD EPYC).", "VASP, SCAN single point (28 atoms, 5×5×5 k-mesh): 4.9 min on 16 vCPUs (AMD EPYC).", "The learned potential PET-OMat, finite-difference Hessian to precondition DFT's relaxation (28 atoms): 11 s on 4 vCPUs (Intel Xeon).", "VASP, SCAN relaxation (28 atoms, 3×3×3 k-mesh, 3 steps): 5.0 min on 16 vCPUs (AMD EPYC).", "VASP, SCAN single point with band energies (28 atoms, 32 k-points, bands at 47 k-points): 9.3 min on 16 vCPUs (AMD EPYC).", "Together these used 5.7 vCPU-hours."]}}